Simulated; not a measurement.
{"formula": "YbTaO4", "space_group": "C2/c", "property": "dielectric response", "method": {"name": "r²SCAN finite displacements for the vibrations and the Born charges, by forces and Berry phases, and HSE06 perturbation theory for the electronic permittivity, at 0 K, in its magnetic order", "program": "dft", "known_error": "In our tests of this method on magnetic insulators in which HSE06 gave a value, most of them with a U, the electronic permittivity was typically 5% from the measured one (12 crystals, whose mean errors reached 10%), and the static one typically 7% (15, many measured at room temperature, whose mean errors reached 21%)."}, "notes": ["Perturbation theory here doesn't take r²SCAN with spin, so the electronic permittivity is HSE06's, on the same structure.", "The indices and the reflectance, at normal incidence, hold well below the gap and above the vibrations, and the polarisability is by Clausius and Mossotti's relation. A single permittivity is a mean over directions, and the single index and the reflectance follow from the mean electronic permittivity. The principal indices are listed lowest first, and the birefringence is their spread.", "Tensors have x along a and y in the plane of a and b, and a Born tensor is that of the atom at its site's listed position, with a row for each direction of the field. An element's sites are numbered in the structure's order.", "The listed frequencies are harmonic, at Γ and transverse, with each degenerate set given once. Stability away from Γ wasn't calculated.", "The values leave out spin–orbit coupling.", "The remaining notes are on the crystal's structure and ground state.", "r²SCAN binds trivalent Yb too weakly, by about 0.6 eV for each Yb atom beyond its usual error, and divalent YbCl₂ by 0.4, in our tests against measurement. It also puts Yb's filled 4f levels too high, which narrows the gap of a compound of divalent Yb or closes it.", "Beside the open 4f shell of trivalent Ce, Eu or Yb, the gap in r²SCAN usually opens at the 4f levels, and was 4 to 8 times too narrow in our tests on five oxides.", "With spin–orbit coupling a gap in r²SCAN is usually too narrow, so it needn't be nearer the real one than the gap without.", "r²SCAN can choose the wrong magnetic order, or give one to a crystal that really has none."], "caution": "Some of these results are doubtful; see the notes after them.", "values": {"static_permittivity": 18.2, "electronic_permittivity": 4.19, "ionic_permittivity": 14.0, "refractive_index": 2.05, "principal_refractive_indices": [2.005, 2.022, 2.113], "birefringence": 0.109, "reflectance_below_the_gap": 0.118, "electronic_polarisability_Å3_per_formula_unit": 8.77, "static_permittivity_tensor": [[23.4, 0, -5.4], [0, 13.7, 0], [-5.4, 0, 17.4]], "electronic_permittivity_tensor": [[4.32, 0, -0.21], [0, 4.09, 0], [-0.21, 0, 4.16]], "born_charges_e": [{"site": "Yb", "mean": 4.09, "tensor": [[4.3, 0, 0.04], [0, 3.86, 0], [0.36, 0, 4.1]]}, {"site": "Ta", "mean": 5.75, "tensor": [[6.1, 0, -0.75], [0, 5.57, 0], [-1.21, 0, 5.57]]}, {"site": "O1", "mean": -2.46, "tensor": [[-3.28, 0.98, 0.32], [0.95, -2.57, -0.53], [0.39, -0.44, -1.54]]}, {"site": "O2", "mean": -2.45, "tensor": [[-1.91, 0.17, 0.03], [0.12, -2.15, -0.57], [0.04, -0.63, -3.3]]}], "infrared_active_frequencies_cm-1": [130, 154, 173, 178, 185, 251, 296, 339, 396, 439, 537, 548, 635, 652, 800], "permittivity_that_each_adds": [0.14, 0.18, 1.46, 3.41, 2.89, 1.76, 0.27, 0.78, 0.33, 0.63, 1.08, 0.05, 0.32, 0.66, 0.04], "other_optical_frequencies_cm-1": [106, 111, 127, 165, 175, 194, 241, 324, 340, 342, 381, 430, 452, 488, 666, 669, 703, 816], "highest_polar_longitudinal_frequency_cm-1": 836}, "structure": {"cell": {"a": 6.937, "b": 10.814, "c": 5.037, "beta": 131.05}, "sites": [["Yb", "4e", 0, 0.1308, 0.25], ["Ta", "4e", 0, 0.6038, 0.25], ["O", "8f", 0.1614, 0.2876, 0.6629], ["O", "8f", 0.2448, 0.4693, 0.2149]], "relaxed_in": "r²SCAN", "starting_structure": "a calculated one from the Materials Project"}, "ground_state": {"method": "r²SCAN", "program": "dft", "energy_above_hull_meV_per_atom": 0, "magnetic_order": "ferromagnetic", "kind_of_order_is_decided_in_this_method": false}, "notes_on_the_results": {"notes": ["Of the 14.0 that the ions add to the mean permittivity, 3.41 comes from the vibration at 178 cm⁻¹ (kinetic energy 89% O and 11% Ta), 2.89 from that at 185 cm⁻¹ (62% O and 32% Yb) and 1.76 from that at 251 cm⁻¹ (92% O). The lowest vibration that adds 0.1 or more is at 130 cm⁻¹ (52% Yb and 43% Ta), and adds 0.14. The polar vibrations' mean frequency, weighted by what each adds and taken over inverse squares, is 214 cm⁻¹.", "The lowest optical vibration's kinetic energy is 49% Ta and 43% Yb, and the highest one's 98% O.", "Where the gap without exact exchange is narrow or closed, as it is here, HSE06's electronic permittivity can be far off.", "The structure's symmetry forbids piezoelectricity.", "For comparison, the crystal was relaxed again and calculated wholly in PBEsol, with a U of 5.4 eV on Yb. Its volume there is 1.2% smaller. Its gap on the k-mesh is then 1.66 eV. That gives a mean electronic permittivity of 4.92 and a static one of 19.4, with the lowest vibration at 105 cm⁻¹. That relaxation, and any run in PBEsol with phonons or Berry phases, count in this record's times, but not in its values.", "The remaining notes are on the crystal's structure and ground state.", "The magnetic order is undecided, since the lowest states are too close to rank with confidence.", "The gap depends on the order: in r²SCAN and on the same k-points, another state, with opposed spins and no net moment, has a gap that is 0.12 eV wider."]}, "run_times": {"this_property": ["r²SCAN finite-difference Γ-point phonons with their ground state (12 atoms, 144 k-points, spin-polarised): 19 min on 16 vCPUs (Intel Xeon).", "r²SCAN single point with Berry-phase polarisation, 19 runs (12 atoms, 8×8×8 k-mesh, spin-polarised): 1.9 to 27 min each on 16 vCPUs (Intel Xeon), summing to 3.6 h.", "HSE06 single point (12 atoms, 60 k-points, spin-polarised): 4.2 min on 16 vCPUs (Intel Xeon).", "HSE06 DFPT permittivity and Born charges with their ground state (12 atoms, 60 k-points, spin-polarised): 18 min on 32 vCPUs (Intel Xeon).", "PBEsol+U single point, 5 runs (12 atoms, spin-polarised): from 14 s (36 k-points, light settings) to 1.8 min (288 k-points) on 4 vCPUs (Intel Xeon), summing to 3.5 min.", "PBEsol+U search for the lowest filling of the orbitals, 2 runs (12 atoms, 3×3×3 k-mesh, spin-polarised, light settings): 12 to 84 s each on 4 vCPUs (Intel Xeon).", "PBEsol+U relaxation (12 atoms, 75 k-points, spin-polarised, 8 steps): 80 s on 16 vCPUs (Intel Xeon).", "PBEsol+U single point with band energies, 3 runs (12 atoms, 288 k-points, spin-polarised): from 32 s (bands at 8 k-points) to 49 s (bands at 19 k-points) on 16 vCPUs (Intel Xeon), summing to 1.9 min.", "PBEsol+U DFPT Γ-point phonons, permittivity and Born charges with their ground state (12 atoms, 120 k-points, 288-point k-mesh for the field's response in a reduced basis, spin-polarised): 12 min on 16 vCPUs (Intel Xeon).", "Together these used 77 vCPU-hours."]}}